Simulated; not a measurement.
{"formula": "Ir3ZnGa2", "space_group": "P4/mmm", "property": "optical response and colour of a metal", "method": {"name": "r²SCAN", "program": "dft", "known_error": "In our tests on 21 metals, its reflectance near 633 nm missed the measured one by 4 percentage points in the median, but by 19 to 28 in copper, TiN and AuAl₂, and in an earlier test by 38 in VN."}, "notes": ["The spectrum is that of independent particles, without local fields or spin–orbit coupling. The free electrons' damping isn't calculated, but taken as 0.1 eV. The transitions between bands are smeared by 0.1 eV, and their lifetimes, which would smooth peaks and dips, are left out.", "A reflectance is a flat surface's at normal incidence, and the colour is that of its mirror reflection in daylight. They and ε are means over polarisations. The film is free-standing and has that mean ε, and the sunlight is AM1.5G. The sphere is far smaller than the wavelength, and a value for a range is a mean over photon energy.", "The lowest plasmon is taken as the first energy at which ε₁ rises through zero with an ε₂ under 2, or under 5 if that zero is sharp. The strongest peak of energy loss can lie far higher. Over 8 eV ε₁ often grazes zero, so the plasmon can be many eV wide, and another zero could have counted. Its energy hasn't been tested against measurement."], "values": {"unscreened_plasma_energy_of_free_electrons_eV": 5.91, "least_unscreened_plasma_energy_over_polarisations_eV": 5.63, "polarisation_of_plasmon_and_onset": "none, as they are those of the mean ε", "lowest_plasmon_eV": 20.03, "interband_onset_eV": null, "reflectance_percent": {"450 nm": 45, "550 nm": 46, "633 nm": 46, "650 nm": 47}, "permittivity_at_633_nm": {"ε1": 2.5, "ε2": 15}, "interband_ε2": {"0.5 eV": 23, "0.75 eV": 15, "1 eV": 13, "1.25 eV": 13, "1.5 eV": 15, "2 eV": 15, "3 eV": 13, "5 eV": 6.5}, "colour_CIELAB": {"L*": 73, "a*": 0, "b*": 1, "C*": 1}, "sunlight_absorbed_by_an_opaque_piece_percent": 45, "daylight_through_a_10_nm_film_percent": 30, "width_of_hyperbolic_range_eV": 0.0, "absorption_of_a_small_sphere_in_water_um2_per_um3": {"400 to 700 nm": 16, "700 to 1350 nm": 8.1}, "mean_interband_ε2_from_800_to_2500_nm": 15}, "structure": {"cell": {"a": 3.014, "c": 9.039}, "sites": [["Ir", "1a", 0, 0, 0], ["Ir", "2g", 0, 0, 0.3298], ["Zn", "1d", 0.5, 0.5, 0.5], ["Ga", "2h", 0.5, 0.5, 0.1711]], "relaxed_in": "r²SCAN", "starting_structure": "a calculated one from the Alexandria database"}, "ground_state": {"method": "r²SCAN", "program": "dft", "energy_above_hull_meV_per_atom": 6, "magnetic_order": "none"}, "notes_on_the_results": {"notes": ["The free electrons' plasma energy is 5.91 eV (6.1 across c and 5.6 along c). The mean ε₁ first rises through zero at 1.53 eV, but with an ε₂ of 16 that is too damped to count as a plasmon. The lowest zero that is sharp, or has little loss, is the plasmon at 20.03 eV.", "The mean ε₂ of the transitions between bands is already over 1 at 0.3 eV, the lowest energy that is looked at, so no onset is given. A clear window, in which it stays under 1 just above the plasmon, is looked for only where the plasmon lies under 5 eV.", "The absorption of a small sphere of it in water has no strong, clear peak between 0.5 and 5 eV, but rises to 57 μm² per μm³ by 5 eV. The sphere's plasmon needs ε₁ near −3.5 and a small ε₂.", "From 4.08 eV to 4.15 eV, ε₁ is negative for one polarisation and positive for another, and that is the widest of several such stretches. But to count as hyperbolic it has to be larger in size than ε₂ in both, and no such range is 0.05 eV wide. Within that stretch it comes nearest at 4.13 eV, where ε is 0.12 + 12i across c and −0.12 + 11i along c."]}, "run_times": {"this_property": ["r²SCAN single point with independent-particle optics (6 atoms, 726 k-points, 42 empty bands, k·p interpolation between the k-points): 7.9 min on 4 vCPUs (AMD EPYC)."]}}